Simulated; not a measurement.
{"series": "ZnO with n Li on cation sites and n Y on cation sites, in a cell of 48 formula units, stress-free", "what_changes": "the number n", "about": "These values are gathered from the members' own records, and the series may have further members that aren't given here. A pair of members is compared in the methods that have both. The methods disagree on it if two put it in opposite orders, each by more than any stated margin, and it's otherwise too close to tell if one is within that margin. Signs are counted likewise. A percentage is null where the mean size is within the margin. Agreement between methods doesn't show that they're right.", "quantities": [{"quantity": "the rock salt phase's energy over the wurtzite phase's, in meV per formula unit", "methods_and_checks": ["DFT, from structures that the learned potential PET-MAD proposed. Each semilocal functional has its own relaxations, and any other method is a single point on those of r²SCAN+rVV10. Rock salt's cations are always quasi-random. The nearest checks against measurements follow, for r²SCAN+rVV10. The dopant's share past which rock salt is lower than wurtzite, against where it first appears in films: 33% off on 4 values (mark 25%). This missed our marks. It's 49% against 35 to 40% in AlScN, 37% against 58% in ZnMgO, and 19% against 30% in AlCrN."], "members": [{"member": "n = 0 (Zn48O48)", "r²SCAN+rVV10": 151.7, "r²SCAN": 205.9, "PBEsol": 224.2, "LDA": 216.7, "HSE06": 263.4, "RPA@r²SCAN": 161.8}, {"member": "n = 2 (Zn44Li2Y2O48)", "r²SCAN+rVV10": 111.6, "r²SCAN": 163.3, "PBEsol": 176.7, "LDA": 165.8, "HSE06": 216.8}, {"member": "n = 4 (Zn40Li4Y4O48)", "r²SCAN+rVV10": 58.1, "r²SCAN": 107.3, "PBEsol": 118.1, "LDA": 103.7, "HSE06": 156.2}, {"member": "n = 8 (Zn32Li8Y8O48)", "r²SCAN+rVV10": -0.2, "r²SCAN": 42.3, "PBEsol": 46.9, "LDA": 31.2, "HSE06": 82.4}, {"member": "n = 12 (Zn24Li12Y12O48)", "note": "No value, as the wurtzite phase had 1 of its 24 columns turn over."}], "agreement": {"margin": 2.0, "all methods": {"on_each_member's_sign": {"agree": 3, "disagree": 0, "too_close_to_tell": 1}, "on_each_pair's_order": {"agree": 6, "disagree": 0}}, "r²SCAN against r²SCAN+rVV10": {"on_each_member's_sign": {"agree": 3, "disagree": 0, "too_close_to_tell": 1}, "on_each_pair's_order": {"agree": 6, "disagree": 0}, "mean_difference": 49.4, "mean_absolute_difference_as_percent_of_the_mean_size": 61.4, "mean_absolute_difference_in_changes_between_members_as_percent_of_their_mean_size": 7.4}, "PBEsol against r²SCAN+rVV10": {"on_each_member's_sign": {"agree": 3, "disagree": 0, "too_close_to_tell": 1}, "on_each_pair's_order": {"agree": 6, "disagree": 0}, "mean_difference": 61.2, "mean_absolute_difference_as_percent_of_the_mean_size": 76.1, "mean_absolute_difference_in_changes_between_members_as_percent_of_their_mean_size": 16.0}, "LDA against r²SCAN+rVV10": {"on_each_member's_sign": {"agree": 3, "disagree": 0, "too_close_to_tell": 1}, "on_each_pair's_order": {"agree": 6, "disagree": 0}, "mean_difference": 49.1, "mean_absolute_difference_as_percent_of_the_mean_size": 61.0, "mean_absolute_difference_in_changes_between_members_as_percent_of_their_mean_size": 21.5}, "HSE06 against r²SCAN+rVV10": {"on_each_member's_sign": {"agree": 3, "disagree": 0, "too_close_to_tell": 1}, "on_each_pair's_order": {"agree": 6, "disagree": 0}, "mean_difference": 99.4, "mean_absolute_difference_as_percent_of_the_mean_size": 123.6, "mean_absolute_difference_in_changes_between_members_as_percent_of_their_mean_size": 18.5}}}, {"quantity": "the wurtzite phase's gap, in eV", "methods_and_checks": ["DFT, from structures that the learned potential PET-MAD proposed. Each semilocal functional has its own relaxations, and any other method is a single point on those of r²SCAN+rVV10. The gap counts a defect's level. The nearest checks against measurements follow. The HSE06 gap, against AlScN, AlBN, AlYN and ZnMgO films: 12% off on 13 values (mark 10%); the changes are 39% off; 7 of 8 go the right way. This missed our marks."], "members": [{"member": "n = 0 (Zn48O48)", "r²SCAN+rVV10": 1.21, "r²SCAN": 1.26, "PBEsol": 0.72, "LDA": 0.81, "HSE06": 2.57, "G₀W₀@r²SCAN": 3.09}, {"member": "n = 2 (Zn44Li2Y2O48)", "r²SCAN+rVV10": 1.36, "r²SCAN": 1.4, "PBEsol": 0.89, "LDA": 0.97, "HSE06": 2.68}, {"member": "n = 4 (Zn40Li4Y4O48)", "r²SCAN+rVV10": 1.46, "r²SCAN": 1.5, "PBEsol": 1.0, "LDA": 1.07, "HSE06": 2.74}, {"member": "n = 8 (Zn32Li8Y8O48)", "r²SCAN+rVV10": 1.92, "r²SCAN": 1.95, "PBEsol": 1.45, "LDA": 1.54, "HSE06": 3.14}, {"member": "n = 12 (Zn24Li12Y12O48)", "note": "No value, as the wurtzite phase had 1 of its 24 columns turn over."}], "agreement": {"margin": 0.03, "all methods": {"on_each_member's_sign": {"agree": 4, "disagree": 0}, "on_each_pair's_order": {"agree": 6, "disagree": 0}}, "r²SCAN against r²SCAN+rVV10": {"on_each_member's_sign": {"agree": 4, "disagree": 0}, "on_each_pair's_order": {"agree": 6, "disagree": 0}, "mean_difference": 0.04, "mean_absolute_difference_as_percent_of_the_mean_size": 2.7, "mean_absolute_difference_in_changes_between_members_as_percent_of_their_mean_size": 2.7}, "PBEsol against r²SCAN+rVV10": {"on_each_member's_sign": {"agree": 4, "disagree": 0}, "on_each_pair's_order": {"agree": 6, "disagree": 0}, "mean_difference": -0.473, "mean_absolute_difference_as_percent_of_the_mean_size": 31.8, "mean_absolute_difference_in_changes_between_members_as_percent_of_their_mean_size": 4.0}, "LDA against r²SCAN+rVV10": {"on_each_member's_sign": {"agree": 4, "disagree": 0}, "on_each_pair's_order": {"agree": 6, "disagree": 0}, "mean_difference": -0.39, "mean_absolute_difference_as_percent_of_the_mean_size": 26.2, "mean_absolute_difference_in_changes_between_members_as_percent_of_their_mean_size": 2.7}, "HSE06 against r²SCAN+rVV10": {"on_each_member's_sign": {"agree": 4, "disagree": 0}, "on_each_pair's_order": {"agree": 6, "disagree": 0}, "mean_difference": 1.3, "mean_absolute_difference_as_percent_of_the_mean_size": 87.1, "mean_absolute_difference_in_changes_between_members_as_percent_of_their_mean_size": 20.6}}}, {"quantity": "the barrier to uniform reversal by the layered hexagonal structure, in meV per formula unit", "methods_and_checks": ["DFT, from structures that the learned potential PET-MAD proposed. Each semilocal functional has its own relaxations, and any other method is a single point on those of r²SCAN+rVV10. A barrier is its top over the starting state, so it leaves out the larger climb from any lower structure on the way. Barriers have no measured values. The nearest checks against measurements follow, for r²SCAN+rVV10. The steepest slope of a uniform reversal's energy against its polarisation, in stress-free cells, against alloy films' coercive fields: 4.0 times as large on 9 values (mark 50%). This missed our marks. In clamped AlScN it's 6 times. Films switch by nuclei and moving walls. That slope's relative changes, against those of coercive fields: the changes are 39% off; 12 of 14 go the right way. This met our marks."], "members": [{"member": "n = 0 (Zn48O48)", "r²SCAN+rVV10": 107.6, "r²SCAN": 118.8, "PBEsol": 121.7, "LDA": 124.4, "HSE06": 131.2, "RPA@r²SCAN": 106.7}, {"member": "n = 2 (Zn44Li2Y2O48)", "r²SCAN+rVV10": 86.9, "r²SCAN": 96.8, "PBEsol": 98.3, "LDA": 99.8, "HSE06": 106.5}, {"member": "n = 4 (Zn40Li4Y4O48)", "r²SCAN+rVV10": 62.7, "r²SCAN": 70.8, "PBEsol": 71.8, "LDA": 72.5, "HSE06": 77.5}, {"member": "n = 8 (Zn32Li8Y8O48)", "note": "No value, as the reversed state had 3 of its 24 columns turn back."}, {"member": "n = 12 (Zn24Li12Y12O48)", "note": "No value, as the wurtzite phase had 1 of its 24 columns turn over."}], "agreement": {"margin": 2.0, "all methods": {"on_each_member's_sign": {"agree": 3, "disagree": 0}, "on_each_pair's_order": {"agree": 3, "disagree": 0}}, "r²SCAN against r²SCAN+rVV10": {"on_each_member's_sign": {"agree": 3, "disagree": 0}, "on_each_pair's_order": {"agree": 3, "disagree": 0}, "mean_difference": 9.73, "mean_absolute_difference_as_percent_of_the_mean_size": 11.4, "mean_absolute_difference_in_changes_between_members_as_percent_of_their_mean_size": 6.9}, "PBEsol against r²SCAN+rVV10": {"on_each_member's_sign": {"agree": 3, "disagree": 0}, "on_each_pair's_order": {"agree": 3, "disagree": 0}, "mean_difference": 11.5, "mean_absolute_difference_as_percent_of_the_mean_size": 13.5, "mean_absolute_difference_in_changes_between_members_as_percent_of_their_mean_size": 11.1}, "LDA against r²SCAN+rVV10": {"on_each_member's_sign": {"agree": 3, "disagree": 0}, "on_each_pair's_order": {"agree": 3, "disagree": 0}, "mean_difference": 13.2, "mean_absolute_difference_as_percent_of_the_mean_size": 15.4, "mean_absolute_difference_in_changes_between_members_as_percent_of_their_mean_size": 15.6}, "HSE06 against r²SCAN+rVV10": {"on_each_member's_sign": {"agree": 3, "disagree": 0}, "on_each_pair's_order": {"agree": 3, "disagree": 0}, "mean_difference": 19.3, "mean_absolute_difference_as_percent_of_the_mean_size": 22.6, "mean_absolute_difference_in_changes_between_members_as_percent_of_their_mean_size": 19.6}}}, {"quantity": "the barrier on the lowest free path found, in meV per formula unit", "methods_and_checks": ["DFT, from structures that the learned potential PET-MAD proposed. Each semilocal functional has its own relaxations, and any other method is a single point on those of r²SCAN+rVV10. A barrier is its top over the starting state, so it leaves out the larger climb from any lower structure on the way. On a free path the rows of atoms needn't reverse in step, so its barrier depends on the cell's size. The main method is r²SCAN+rVV10. The other methods have only the saddle that is highest in the main one. Barriers have no measured values. The nearest checks against measurements follow, for r²SCAN+rVV10. The steepest slope of a uniform reversal's energy against its polarisation, in stress-free cells, against alloy films' coercive fields: 4.0 times as large on 9 values (mark 50%). This missed our marks. In clamped AlScN it's 6 times. Films switch by nuclei and moving walls. That slope's relative changes, against those of coercive fields: the changes are 39% off; 12 of 14 go the right way. This met our marks."], "members": [{"member": "n = 0 (Zn48O48)", "r²SCAN+rVV10": 66.9, "r²SCAN": 61.9, "PBEsol": 59.8, "LDA": 67.2, "HSE06": 55.7}, {"member": "n = 2 (Zn44Li2Y2O48)", "note": "Its own record lists a doubt. In PBEsol no saddle was found near the free path's top, so it has no value there.", "r²SCAN+rVV10": 55.1, "r²SCAN": 51.1, "LDA": 55.8, "HSE06": 46.3}, {"member": "n = 4 (Zn40Li4Y4O48)", "r²SCAN+rVV10": 43.0, "r²SCAN": 42.3, "PBEsol": 42.0, "LDA": 45.2, "HSE06": 41.0}, {"member": "n = 8 (Zn32Li8Y8O48)", "note": "No value, for a reason that its own record gives."}, {"member": "n = 12 (Zn24Li12Y12O48)", "note": "No value, as the wurtzite phase had 1 of its 24 columns turn over."}], "agreement": {"margin": 2.0, "all methods": {"on_each_member's_sign": {"agree": 3, "disagree": 0}, "on_each_pair's_order": {"agree": 3, "disagree": 0}}, "r²SCAN against r²SCAN+rVV10": {"on_each_member's_sign": {"agree": 3, "disagree": 0}, "on_each_pair's_order": {"agree": 3, "disagree": 0}, "mean_difference": -3.23, "mean_absolute_difference_as_percent_of_the_mean_size": 5.9, "mean_absolute_difference_in_changes_between_members_as_percent_of_their_mean_size": 18.0}, "LDA against r²SCAN+rVV10": {"on_each_member's_sign": {"agree": 3, "disagree": 0}, "on_each_pair's_order": {"agree": 3, "disagree": 0}, "mean_difference": 1.07, "mean_absolute_difference_as_percent_of_the_mean_size": 1.9, "mean_absolute_difference_in_changes_between_members_as_percent_of_their_mean_size": 7.9}, "HSE06 against r²SCAN+rVV10": {"on_each_member's_sign": {"agree": 3, "disagree": 0}, "on_each_pair's_order": {"agree": 3, "disagree": 0}, "mean_difference": -7.33, "mean_absolute_difference_as_percent_of_the_mean_size": 13.3, "mean_absolute_difference_in_changes_between_members_as_percent_of_their_mean_size": 38.5}, "PBEsol against r²SCAN+rVV10": {"on_each_member's_sign": {"agree": 2, "disagree": 0}, "on_each_pair's_order": {"agree": 1, "disagree": 0}, "mean_difference": -4.05, "mean_absolute_difference_as_percent_of_the_mean_size": 7.4, "mean_absolute_difference_in_changes_between_members_as_percent_of_their_mean_size": 25.5}}}, {"quantity": "the polarisation that reverses by the layered hexagonal structure, in μC/cm²", "methods_and_checks": ["DFT, from structures that the learned potential PET-MAD proposed. Each semilocal functional has its own relaxations, and any other method is a single point on those of r²SCAN+rVV10. The nearest checks against measurements follow, for r²SCAN+rVV10. The polarisation, against the remanent one of AlScN, AlBN, AlYN, AlGdN, GaScN and ZnMgO films: 7% off on 15 values (mark 10%); the changes are 37% off; 6 of 6 go the right way. This met our marks."], "members": [{"member": "n = 0 (Zn48O48)", "r²SCAN+rVV10": 85.4, "r²SCAN": 84.9, "PBEsol": 85.6, "LDA": 88.3}, {"member": "n = 2 (Zn44Li2Y2O48)", "r²SCAN+rVV10": 81.5, "r²SCAN": 81.1, "PBEsol": 82.1, "LDA": 84.5}, {"member": "n = 4 (Zn40Li4Y4O48)", "r²SCAN+rVV10": 74.1, "r²SCAN": 74.0, "PBEsol": 75.0, "LDA": 77.2}, {"member": "n = 8 (Zn32Li8Y8O48)", "note": "No value, as the reversed state had 3 of its 24 columns turn back."}, {"member": "n = 12 (Zn24Li12Y12O48)", "note": "No value, as the wurtzite phase had 1 of its 24 columns turn over."}], "agreement": {"margin": 0.3, "all methods": {"on_each_member's_sign": {"agree": 3, "disagree": 0}, "on_each_pair's_order": {"agree": 3, "disagree": 0}}, "r²SCAN against r²SCAN+rVV10": {"on_each_member's_sign": {"agree": 3, "disagree": 0}, "on_each_pair's_order": {"agree": 3, "disagree": 0}, "mean_difference": -0.333, "mean_absolute_difference_as_percent_of_the_mean_size": 0.4, "mean_absolute_difference_in_changes_between_members_as_percent_of_their_mean_size": 3.5}, "PBEsol against r²SCAN+rVV10": {"on_each_member's_sign": {"agree": 3, "disagree": 0}, "on_each_pair's_order": {"agree": 3, "disagree": 0}, "mean_difference": 0.567, "mean_absolute_difference_as_percent_of_the_mean_size": 0.7, "mean_absolute_difference_in_changes_between_members_as_percent_of_their_mean_size": 6.2}, "LDA against r²SCAN+rVV10": {"on_each_member's_sign": {"agree": 3, "disagree": 0}, "on_each_pair's_order": {"agree": 3, "disagree": 0}, "mean_difference": 3.0, "mean_absolute_difference_as_percent_of_the_mean_size": 3.7, "mean_absolute_difference_in_changes_between_members_as_percent_of_their_mean_size": 1.8}}}]}